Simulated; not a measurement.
{"formula": "C12H12N2O5S", "space_group": "P-1", "property": "orbital make-up of the electronic states", "method": {"name": "r²SCAN+rVV10, with Löwdin's projections of the states", "program": "our DFT code", "known_error": "In our tests on 61 crystals, our DFT code and VASP agreed within 0.05 eV on a centre and 1 point on a share nine times in ten, but another choice of orbitals often changes a share by 10 to 60% of itself, and typically moves a centre by 0.1 eV, or by 0.3 for an early metal's d and 0.7 for a metal's p."}, "notes": ["Our DFT code projects the states on free atoms' orbitals, made orthogonal by Löwdin's method, and our own script averages over energy, so counts and shares are approximate.", "A shell's centre is the mean energy of the middle 80% of its filled states, over all its element's atoms, and its marks are the means around their 10% and 90% points. Its count includes its share of the bonds, so a formally empty shell has one too.", "Energies are from the valence-band top, and states are counted down to −12 eV. A shell may have gaps between its marks, so its centre is a mean and needn't be a level. Weight in a distant band can pull a mark far out, and the centre too.", "The shares of the highest filled and the lowest empty state are means over any states that are degenerate with them. Those within 0.3 eV can differ, since a flatter band nearby can outweigh that state.", "The rest of the states lies in shells that aren't named, such as most elements' outer s, or in no orbital, as between the atoms."], "caution": "Some of these results are doubtful; see the notes after them.", "values": {"filled_shells": {"C 2p": {"electrons_per_atom": 2.7, "centre_eV": -4.76, "lower_mark_eV": -9.4, "upper_mark_eV": -0.9}, "H 1s": {"electrons_per_atom": 0.6, "centre_eV": -5.97, "lower_mark_eV": -9.7, "upper_mark_eV": -3.2}, "O 2p": {"electrons_per_atom": 4.9, "centre_eV": -3.24, "lower_mark_eV": -7.5, "upper_mark_eV": -0.7}, "N 2p": {"electrons_per_atom": 3.4, "centre_eV": -5.25, "lower_mark_eV": -10.5, "upper_mark_eV": -0.9}, "S 3p": {"electrons_per_atom": 1.3, "centre_eV": -6.28, "lower_mark_eV": -8.7, "upper_mark_eV": -3.8}}, "shares_within_0.3_eV_of_the_valence_band_top_percent": {"C 2p": 83, "N 2p": 14, "O 2p": 2, "the rest": 1}, "shares_within_0.3_eV_of_the_conduction_band_bottom_percent": {"C 2p": 60, "N 2p": 38, "the rest": 2}, "shares_of_the_highest_filled_state_percent": {"C 2p": 85, "N 2p": 14, "the rest": 1}, "shares_of_the_lowest_empty_state_percent": {"C 2p": 61, "N 2p": 36, "O 2p": 1, "the rest": 2}}, "structure": {"cell": {"a": 5.556, "b": 10.484, "c": 10.557, "alpha": 89.35, "beta": 85.98, "gamma": 75.49}, "sites": [["C", "2i", 0.0986, 0.3356, 0.1181], ["C", "2i", 0.1031, 0.4901, 0.2848], ["C", "2i", 0.1081, 0.6397, 0.4421], ["C", "2i", 0.1185, 0.1235, 0.4299], ["C", "2i", 0.1199, 0.8007, 0.6013], ["C", "2i", 0.1351, 0.2838, 0.5857], ["C", "2i", 0.1431, 0.4385, 0.7441], ["C", "2i", 0.1458, 0.5934, 0.9073], ["C", "2i", 0.2206, 0.3756, 0.2122], ["C", "2i", 0.2309, 0.685, 0.5394], ["C", "2i", 0.246, 0.1649, 0.521], ["C", "2i", 0.2664, 0.4819, 0.8403], ["H", "2i", 0.1863, 0.25, 0.06], ["H", "2i", 0.1987, 0.0314, 0.3798], ["H", "2i", 0.2118, 0.8369, 0.6756], ["H", "2i", 0.2368, 0.6298, 0.9814], ["H", "2i", 0.2903, 1.0145, 0.8432], ["H", "2i", 0.3373, 0.0353, 0.1466], ["H", "2i", 0.4065, 0.3219, 0.2337], ["H", "2i", 0.426, 0.2711, 0.7001], ["H", "2i", 0.3898, 0.8833, 0.9156], ["H", "2i", 0.4123, 0.6248, 0.5613], ["H", "2i", 0.4284, 0.109, 0.5457], ["H", "2i", 0.4499, 0.4245, 0.8613], ["O", "2i", 0.0501, 0.1585, 0.8501], ["O", "2i", 0.1651, 0.0125, 0.1386], ["O", "2i", 0.3006, 0.8269, 0.2799], ["O", "2i", 0.3753, 0.7942, 0.0531], ["O", "2i", 0.4254, 0.9331, 0.84], ["N", "2i", 0.2207, 0.5296, 0.3777], ["N", "2i", 0.2507, 0.3286, 0.6765], ["S", "2i", 0.1988, 0.8616, 0.1553]], "relaxed_in": "r²SCAN+rVV10", "starting_structure": "a measured one from the Crystallography Open Database"}, "ground_state": {"method": "r²SCAN+rVV10", "program": "our DFT code", "energy_above_hull_meV_per_atom": 194, "magnetic_order": "none"}, "notes_on_the_results": {"notes": ["What a shell has below the lowest energy that is counted, as in the 2s bands of N, O and F, is left out, so its count can be short. That limit may run through a band here, so the marks and centres of N 2p may depend on it.", "The remaining notes are on the crystal's structure and ground state.", "Its volume ends 5% smaller than in the measured structure from which it began. The calculation leaves out thermal and zero-point expansion.", "In our tests on crystals of molecules, so narrow a gap in r²SCAN+rVV10 was typically 25 to 40% narrower than HSE06's, which may itself be too narrow."]}, "run_times": {"this_property": ["Our DFT code, r²SCAN+rVV10 single point with density of states (64 atoms, 45 k-points, 396-point k-mesh for the density of states): 2.3 min on 16 vCPUs (AMD EPYC)."]}}